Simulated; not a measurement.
{"film": "amorphous In–Ga oxide (In:Ga = 1:2)", "defect": "one added H", "series": "Added H atoms in amorphous In–Ga oxide (In:Ga = 1:2), from site to site", "method": "Plane-wave PAW DFT in our DFT code, at the one k-point (¼, ¼, ¼) and at the film's own fixed lattice. r²SCAN found the structures, with the middle of a smooth cutoff at 330 eV in the searches and then at 540 eV. HSE06, DD-PBE0 and HISS are single points at those structures, at 510 eV. DD-PBE0 has 1/ε∞ = 0.284 of exact exchange, by the film's calculated ε∞, and HISS is a double range-separated hybrid. An even number of electrons was relaxed without spin, and then tested for a lower magnetic state in r²SCAN, but in the hybrids only at saddles with a narrow gap. \"HSE06, relaxed\" is no single point, but has each structure converged again in HSE06. At each charge DFT relaxed starting structures about the site, and for a full shell that stayed there a learned potential proposed more. The lowest form at the site was taken, which needn't be the lowest in the cell. Where hops were searched, it then settled, step by step, into any lower minimum that it reaches with its electrons kept, either over less than 0.2 eV or, if that minimum is no hop away, by a way no higher than its lowest hop. Values are for the settled form unless they say otherwise. H was searched throughout one sphere, of radius 3.5 Å about an O, so its forms lie at different places. At +1 it's a hydroxyl. At −1 it was searched as H⁻ on metal, and separately as a hydroxyl beside two electrons that metals trap within 4.2 Å of the H, and a level takes the lower of those in each method unless it says otherwise. That second search mostly began by drawing two metals together as the O between them made way. It had no learned potential, hops or settling, so how fast its form arises is unknown, and charge 0 wasn't started from it. A formation energy has the Fermi level at the conduction edge, counts O from ½O₂ and H from ½H₂ at rest, and has Kumagai and Oba's correction for a charge's images. A level (q/q′) is the Fermi level at which those charges tie. Levels are counted from the same method's conduction edge in the perfect cell, with its atoms at rest, so a negative one is in the gap and a positive one in the band. That edge is at Γ, from a 2×2×2 mesh. Electrons that spread over more than a quarter of the atoms are the band's, and give no value. Atoms' shares and charges, lengths and harmonic wavenumbers are r²SCAN's. A free energy adds the ideal gas and three modes for each atom that comes or goes, and no other change in the film's vibrations or edges. To see whether the glass itself had relaxed, each full shell's form was undone, with any missing O put back in the best of up to 25 holes. A form one hop away wasn't, and may include such a gain. It's the end of one of the lowest few hops, and others may end lower. In, Ga and Zn count as bonded to O within 2.65, 2.35 and 2.5 Å, and to H within 2.45, 2.2 and 2.25. A bond to O is broken or made if it passes that by 0.15 Å on both sides. Coordinates are in Å from the O, the vacant site, the H or the middle of two H.", "film's_making": "The film is modelled by 8 cubic, periodic and stoichiometric cells of 180 atoms, with no surface and no hydrogen of their own. A learned potential cooled each from a melt, at 10 K/ps from 1,900 to 700 K, at no pressure. r²SCAN relaxed the cells to zero pressure, though a cube keeps a shear stress of about 1 GPa, and aged them: it put a vacancy (neutral, and +2) or a proton at each O, or a hydride beside each metal atom, relaxed, undid that and relaxed again, and kept any form that was over 0.04 eV lower with no O–O or metal–metal bond. A wider search can still find lower ones. A sputtered or ALD film isn't made so, and its structure may differ.", "known_errors": "At 34 sites r²SCAN's search was repeated with twice the effort and another seed. Of their 60 forms, 49 kept their energy within 0.05 eV. Seven came out lower, by up to 0.4 eV (about 30% of r²SCAN's gap), and four higher, by up to 0.75. Forms in five compositions were relaxed again in cells eight times as large, in r²SCAN at the lower cutoff and with no new search. Some bare vacancies then gave their electrons to the band, and fell by 0.4 to 1.5 eV (30% of r²SCAN's gap or more), so the small cell can hold forms that a film wouldn't. They were all three neutral ones whose filled level lay within 0.3 eV of the conduction edge, three of 13 from there to 0.7, and seven of nine at +1 within 0.6, but none of 13 deeper forms. With electrons kept at the defect, 39 levels moved by 0.05 eV (root mean square; 4% of that gap), and 81 formation energies by 0.06, but 20 others, in which more than five atoms move over 0.5 Å, by 0.18 (15%). At the same structures, 16 r²SCAN levels differed in VASP by 0.04 eV, and 40 formation energies by 0.07 (root mean squares; 3 and 5% of the gap). From each method's conduction edge, 29 levels lay on average 0.57 eV higher in r²SCAN than in the RPA with G₀W₀'s edge, and 0.40 higher in HSE06 (19 and 14% of G₀W₀'s gap). DD-PBE0's and HISS's differed from the RPA's by 2 and 5% of it (root mean squares), though their gaps are 17% wider. Those tests were made before the hydroxyl was searched at −1. With about twice the starts its energy stayed within 0.05 eV at 17 of 24 sites, fell at six, by up to 0.3 eV (about 25% of r²SCAN's gap), and rose at one, by 0.4. A site then also starts from the whole cell's other minima, which lowered about one in eight, by a median of 0.3 eV and up to 1.2. Others may be missed by as much. In cells eight times as large, 20 forms with two electrons trapped beside one H were relaxed again too. Five of the nine whose filled level lay over r²SCAN's conduction edge or within 0.3 eV of it gave them to the band, but none of 11 deeper ones. With their electrons kept, their levels moved by 0.05 eV (root mean square; 3% of r²SCAN's gap). With the hydroxyl, 13 r²SCAN levels differed in VASP by 0.02 eV (2% of the gap), and 11 lay on average 0.57 eV over the RPA's, HSE06's 0.36 over, DD-PBE0's 0.04 under and HISS's 0.06 over (19, 12, 1 and 2% of G₀W₀'s gap). The correction for images puts its whole charge at the H, which by a model of two point charges lowers its level by about 0.02 eV.", "lab_check": "We found no measured thermodynamic level or formation energy of this defect in an amorphous film, so those and their trends with composition are unchecked. r²SCAN and HSE06 make H a shallow donor in crystalline ZnO, In₂O₃ and β-Ga₂O₃, as H or muonium is observed to be, while DD-PBE0 and HISS put its (+1/−1) level 0.3 eV under β-Ga₂O₃'s conduction edge. In dense amorphous InGaZnO₄ each method makes the lowest H⁺ stabler than the lowest H⁻ up to the conduction edge, in all eight cells, and in HSE06 no neutral atom was stable at any of 58 sites, as measured carriers and muons imply. A hydroxyl beside two trapped electrons, which was searched after that check, is stabler than the cell's lowest H⁺ at the edge in one of them in DD-PBE0 and HISS, and in none in r²SCAN or HSE06. With no bar set, H⁻'s filled level there (at the 50 or so sites where it stood out from the valence band) was on average 27% shallower in HSE06 than a measured state that grows with H but may be OH's, and 3 to 6% deeper in HISS and DD-PBE0. Five of hydrogen's harmonic wavenumbers in crystalline ZnO and In₂O₃ were 5.3% from measured ones in r²SCAN (root mean square, with the stretches' anharmonicity taken out), which just misses our bar of 5%. HSE06's gap of amorphous InGaZnO₄ is 21% under measured ones, and DD-PBE0's and HISS's are 8 to 9% over.", "cell": {"atoms": "In24 Ga48 O108", "side_Å": 12.97, "film's_density_g/cm³": 5.82}, "site": "cell 3, site 88, an O that was chosen at random, apart from its cell's others", "cell's_gap_eV": {"r²SCAN": 1.88, "HSE06": 2.96, "DD-PBE0": 3.99, "HISS": 3.95, "HSE06, relaxed": 3.03}, "calculated_static_permittivity_in_the_correction": 12.8, "charges": [{"charge": "+1", "starting_structures": "60, of which 19 went to another place or bonding", "hydrogen_is": "a hydroxyl", "hydrogen": [{"nearest_O_Å": 1.0, "next_O_Å": 1.59, "between_those_O_Å": 2.59, "nearest_O's_metals": "Ga at 2.08 Å (5 O), Ga at 2.13 Å (5 O), In at 2.20 Å (6 O)", "Bader_charge_e": 0.62}], "from_the_chosen_site_Å": 2.95, "film's_change": {"furthest_move": "Ga by 0.48 Å", "bonds_made": "1 Ga–O"}, "atoms_within_3.5_Å_xyz": "H 0.00 0.00 0.00; O 0.01 0.65 -0.76; O -0.12 -1.13 1.12; In -1.14 -2.13 -0.45; In 2.09 1.26 -0.36; In -1.69 -0.08 2.06; Ga -1.00 2.50 -0.41; Ga 0.23 0.02 -2.72; O 2.72 -0.48 0.42; O -2.04 1.71 0.97; O -1.14 -1.22 -2.42; O -2.81 -1.04 0.56; O 0.81 2.99 0.18; Ga 1.09 -1.88 2.30; O 1.96 0.80 -2.41; O 0.77 -2.89 -1.25; O -2.23 1.84 -1.67", "H's_wavenumbers_cm⁻¹": [2978, 1162, 1008], "formation_energy_eV": {"r²SCAN": -0.44, "HSE06": -0.29, "DD-PBE0": 0.13, "HISS": 0.06, "HSE06, relaxed": -0.25}, "of_which_the_images'_correction_in_r²SCAN_eV": 0.1, "a_lower_form_one_hop_away": {"hop": "the proton moves to another O", "barrier_in_r²SCAN_eV": 0.37, "formation_energy_eV": {"r²SCAN": -0.79, "HSE06": -0.57, "DD-PBE0": -0.13, "HISS": -0.13, "HSE06, relaxed": -0.54}}}, {"charge": "0", "searched_without": "any start from the hydroxyl beside trapped electrons, which with one electron may be a form too, and the lowest", "starting_structures": "2, of which 1 trapped their charge elsewhere in the film and 1 gave electrons to the conduction band", "no_form": "r²SCAN found none here, and the hybrids weren't tried."}, {"charge": "−1", "searched_as": "H⁻ on metal", "starting_structures": "45, of which 13 went to another place or bonding and 9 gave electrons to the conduction band", "hydrogen_is": "H on metal", "hydrogen": [{"nearest_O_Å": 2.428, "its_metals": "Ga at 1.72 Å (4 O), In at 2.11 Å (5 O)", "Bader_charge_e": -0.5}], "from_the_chosen_site_Å": 3.6, "film's_change": {"furthest_move": "O by 0.63 Å", "move_over_0.5_Å": "2 O", "bonds_broken": "1 Ga–O", "bonds_made": "1 In–O and 1 Ga–O"}, "atoms_within_3.5_Å_xyz": "H 0.00 0.00 0.00; Ga 0.97 -0.29 -1.39; In 1.38 0.41 1.54; O 0.10 -1.97 -1.42; Ga -1.62 -1.82 -0.37; O 2.38 0.58 -0.44; O -1.77 1.79 -0.69; O 0.48 1.23 -2.46; O -2.50 -0.77 1.09; O -0.35 -0.45 2.82; O 2.02 -1.56 1.47; O 0.40 2.22 1.93; O -0.70 -2.75 0.97; Ga -1.06 2.84 0.71; O -2.73 -0.87 -1.63; Ga -1.21 2.06 -2.42; In -3.44 0.55 -0.25", "H's_wavenumbers_cm⁻¹": [1386, 1010, 793], "highest_filled_Kohn–Sham_level_with_over_8%_on_H,_where_near_or_over_the_valence_edge_eV": {"r²SCAN": -1.7, "HSE06": -2.61, "DD-PBE0": -3.61, "HISS": -3.48, "HSE06, relaxed": -2.64}, "formation_energy_eV": {"r²SCAN": 1.0, "HSE06": 0.91, "DD-PBE0": 0.48, "HISS": 0.62, "HSE06, relaxed": 0.88}, "of_which_the_images'_correction_in_r²SCAN_eV": 0.1, "a_lower_form_one_hop_away": {"hop": "H moves among the metals", "barrier_in_r²SCAN_eV": 0.7, "formation_energy_eV": {"r²SCAN": 0.86, "HSE06": 0.71, "DD-PBE0": 0.26, "HISS": 0.32, "HSE06, relaxed": 0.67}}, "to_add_for_a_free_energy_eV": {"for its H, against 0.05 bar of H₂": {"100 °C": 0.31}}}, {"charge": "−1", "searched_as": "a hydroxyl beside two trapped electrons", "starting_structures": "96, of which 25 went to another place or bonding, 33 gave electrons to the conduction band and 1 trapped their charge elsewhere in the film", "hydrogen_is": "a hydroxyl", "hydrogen": [{"nearest_O_Å": 0.987, "next_O_Å": 1.59, "between_those_O_Å": 2.58, "nearest_O's_metals": "Ga at 2.00 Å (5 O), Ga at 2.14 Å (6 O), In at 2.32 Å (5 O)", "Bader_charge_e": 0.61}], "trapped_electrons": {"of_the_highest_filled_level": "In with 4 O has 20% (and gains 0.54 e), In with 5 O has 19% (and gains 0.54 e)", "closest_of_those_metals": "In–In at 2.86 Å, against 3.15 in the perfect film"}, "from_the_chosen_site_Å": 3.12, "film's_change": {"furthest_move": "O by 3.06 Å", "move_over_0.5_Å": "2 O", "bonds_broken": "1 In–O and 1 Ga–O", "bonds_made": "1 In–O and 2 Ga–O"}, "atoms_within_3.5_Å_xyz": "H 0.00 0.00 0.00; O 0.60 -0.75 0.24; O -1.05 1.08 -0.52; Ga -0.76 -2.37 -0.11; Ga 1.86 -1.10 -1.28; Ga -0.54 2.33 0.80; O -1.81 -1.36 1.34; Ga -0.45 1.31 -2.25; O 1.29 0.45 -2.32; In -2.81 -0.16 -0.08; O -1.93 -1.49 -1.42; In 2.07 -0.18 1.94; O 1.07 2.76 -0.07; O 0.92 -2.70 -1.23; O 3.12 -0.15 -0.26; O -1.35 1.66 2.38; O 0.33 -1.21 3.20", "H's_wavenumbers_cm⁻¹": [3218, 1069, 1004], "trapped_electrons'_Kohn–Sham_level_eV": {"r²SCAN": -0.77, "HSE06": -1.39, "DD-PBE0": -2.29, "HISS": -1.93, "HSE06, relaxed": -1.49}, "formation_energy_eV": {"r²SCAN": 0.91, "HSE06": 0.68, "DD-PBE0": 0.26, "HISS": 0.47, "HSE06, relaxed": 0.62}, "of_which_the_images'_correction_in_r²SCAN_eV": 0.08, "to_add_for_a_free_energy_eV": {"for its H, against 0.05 bar of H₂": {"100 °C": 0.45}}, "relaxed_at_+1,_in_r²SCAN_at_the_lower_cutoff": {"over_the_form_given_at_+1_eV": 1.57, "film's_furthest_atom_from_its_first_place_Å": 2.83}}], "level_(+1/−1)_from_the_conduction_edge_eV": {"r²SCAN": 0.67, "HSE06": 0.48, "DD-PBE0": 0.07, "HISS": 0.21, "HSE06, relaxed": 0.44}, "that_level_with_each_form_at_−1_eV": {"searched as H⁻ on metal": {"r²SCAN": 0.72, "HSE06": 0.6, "DD-PBE0": 0.18, "HISS": 0.28, "HSE06, relaxed": 0.56}, "searched as a hydroxyl beside two trapped electrons": {"r²SCAN": 0.67, "HSE06": 0.48, "DD-PBE0": 0.07, "HISS": 0.21, "HSE06, relaxed": 0.44}}, "that_level_with_the_lower_forms_one_hop_away_eV": {"r²SCAN": 0.83, "HSE06": 0.62, "DD-PBE0": 0.2, "HISS": 0.23, "HSE06, relaxed": 0.58}, "stable_charge_at_the_conduction_edge,_before_any_hop": {"r²SCAN": "+1", "HSE06": "+1", "DD-PBE0": "+1", "HISS": "+1", "HSE06, relaxed": "+1"}, "those_methods_agree_on_it": true, "notes": ["In the first form at −1, it settled outside the places or the bonding that were searched, and the values are for where it went.", "In the second form at −1, the film doesn't go back once the defect is undone, but in r²SCAN stays 1.99 eV over where it began."], "note_on_the_runs": "A run of rough relaxations has up to four, with the time of all and the steps of the longest.", "run_times": ["rough r²SCAN relaxations of a search, in our DFT code, 33 runs (180 to 181 atoms): 57 to 640 s each on 8 vCPUs (AMD EPYC).", "relaxations with a learned potential, and not DFT, 2 runs (181 atoms): 8 to 10 s each on one shared H100.", "r²SCAN relaxation and single point, in our DFT code, 5 runs (180 to 181 atoms): 154 to 319 s each on 8 vCPUs (AMD EPYC, Intel Xeon).", "single points in HSE06, DD-PBE0, HISS, with the search for lower states, in our DFT code, 2 runs (181 atoms): 829 to 1,164 s each on 16 vCPUs (AMD EPYC).", "HSE06 relaxation and single point, in our DFT code, 2 runs (181 atoms): 442 to 779 s each on 16 vCPUs (AMD EPYC).", "r²SCAN force constants by finite differences, in our DFT code, 3 runs (181 atoms): 233 to 604 s each on 8 vCPUs (AMD EPYC, Intel Xeon).", "single points in HSE06, DD-PBE0, HISS, with the search for lower states, in our DFT code (181 atoms): 46 s on one H100.", "HSE06 relaxation and single point, in our DFT code (181 atoms): 24 s on one H100.", "rough r²SCAN relaxations of a search, in our DFT code, 27 runs (180 to 181 atoms): 109 to 2,574 s each on 4 vCPUs (AMD EPYC, Intel Xeon).", "the molecule H₂ in each method, in our DFT code (2 atoms): 43 s on one H200.", "single points in HSE06, DD-PBE0, HISS, with the search for lower states, in our DFT code (180 atoms): 37 s on one H200.", "HSE06 relaxation and single point, in our DFT code (180 atoms): 19 s on one H200.", "single points in r²SCAN, HSE06, DD-PBE0, HISS, with the search for lower states, in our DFT code (180 atoms): 122 s on one H200.", "single points in HSE06, with the search for lower states, in our DFT code (180 atoms): 35 s on one H200."]}